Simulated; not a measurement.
{"formula": "MnZrS4", "space_group": "P2/m", "property": "Bader charges", "method": {"name": "r²SCAN+rVV10, with Bader's analysis of the density", "program": "our DFT code", "known_error": "In our tests on over 100 crystals, our DFT code's and VASP's mean charges of an element differed by 0.01 e in the median, and by about 0.3 e at most, in perchlorates, where our DFT code's match a calculation with all the electrons."}, "notes": ["Sites are numbered by element in the order of the structure's list, and are given only where an element's atoms differ by 0.05 e or more.", "A Bader charge is not an oxidation state: in a salt it's usually smaller, and in an alloy it also counts how the atoms share the space.", "Our own script averages the atoms' charges, and gives any maximum of the density on a bond between two like atoms of a non-metal or metalloid to those atoms.", "The remaining notes are on the crystal's structure and ground state.", "Without a U, the gap in r²SCAN+rVV10 of a compound with moments on an open d shell can be several times too narrow.", "r²SCAN+rVV10 can choose the wrong magnetic order, or give one to a crystal that really has none."], "values": {"mean_charges_e": {"Mn": 1.34, "Zr": 2.18, "S": -0.88}, "charges_of_unlike_sites_e": {"S1": -0.95, "S2": -0.81}, "mean_basin_volumes_Å3": {"Mn": 9.3, "Zr": 12.1, "S": 25.3}}, "structure": {"cell": {"a": 6.035, "b": 3.533, "c": 5.752, "beta": 89.4}, "sites": [["Mn", "1a", 0, 0, 0], ["Zr", "1e", 0.5, 0.5, 0], ["S", "2m", 0.312, 0, 0.2514], ["S", "2n", 0.1443, 0.5, 0.765]], "relaxed_in": "r²SCAN+rVV10", "starting_structure": "a calculated one from the Alexandria database"}, "ground_state": {"method": "r²SCAN+rVV10", "program": "our DFT code", "energy_above_hull_meV_per_atom": 106, "magnetic_order": "antiferromagnetic"}, "run_times": {"this_property": ["Our DFT code, r²SCAN+rVV10 single point with Bader charges (12 atoms, 160 k-points, spin-polarised): 30 s on 16 vCPUs (Intel Xeon)."]}}